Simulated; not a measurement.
{"formula": "MgFeCoP2", "space_group": "I-4m2", "property": "Bader charges", "method": {"name": "r²SCAN, with Bader's analysis of the density", "program": "our DFT code", "known_error": "In our tests on over 100 crystals, our DFT code's and VASP's mean charges of an element differed by 0.01 e in the median, and by about 0.3 e at most, in perchlorates, where our DFT code's match a calculation with all the electrons."}, "notes": ["A Bader charge is not an oxidation state: in a salt it's usually smaller, and in an alloy it also counts how the atoms share the space.", "Our own script averages the atoms' charges, and gives any maximum of the density on a bond between two like atoms of a non-metal or metalloid to those atoms.", "Electrons between the atoms, as in an electride, count as an atom's unless the density has a maximum there.", "The remaining notes are on the crystal's structure and ground state.", "r²SCAN puts the magnetic metals Cr, Fe and Co too low in energy beside many of their compounds, so one that has been made can seem unstable, most of all where that element is among its competing phases."], "values": {"mean_charges_e": {"Mg": 1.67, "Fe": 0.05, "Co": -0.12, "P": -0.8}, "mean_basin_volumes_Å3": {"Mg": 5.6, "Fe": 11.7, "Co": 11.9, "P": 16.8}}, "structure": {"cell": {"a": 3.722, "c": 9.061}, "sites": [["Mg", "2a", 0, 0, 0], ["Fe", "2c", 0, 0.5, 0.25], ["Co", "2d", 0, 0.5, 0.75], ["P", "4e", 0, 0, 0.3763]], "relaxed_in": "r²SCAN", "starting_structure": "a calculated one from the Alexandria database"}, "ground_state": {"method": "r²SCAN", "program": "our DFT code", "energy_above_hull_meV_per_atom": 59, "magnetic_order": "none"}, "run_times": {"this_property": ["Our DFT code, r²SCAN single point with Bader charges (5 atoms, 1,600 k-points): 14 s on 4 vCPUs (AMD EPYC)."]}}